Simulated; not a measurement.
{"formula": "CuMnO2", "space_group": "C2/m", "property": "the gap and the moments in HISS, a hybrid with two range separations", "method": {"name": "a middle-range hybrid, starting from the crystal as relaxed in r²SCAN+U (U = 1.7 eV on Mn)", "program": "dft", "run_in": "HISS", "in_general": "HISS has exact exchange only at middle range (Lucero et al., 2012). Spin–orbit coupling and zero-point motion are left out. Allowing for those, in our tests it usually beat HSE06 in main-group semiconductors above 1.5 eV (tetrahedral ones mostly within 0.3), copper and silver halides, and wide-gap ionic crystals, though there it stays too narrow. Narrower gaps were too wide, and transition-metal oxides' by up to 3 eV. The DFT code gives the levels and the moments, and our own scripts find the band edges among them.", "caveats": ["The authors of HISS fitted its three parameters partly to the band gaps of a small set of solids, and this crystal may have been among them."]}, "notes": ["The DFT code calculated the crystal as relaxed in r²SCAN+U, with no atom moved and in its magnetic order, in HISS, which has exact exchange only at middle range, on PBE: at most 36%, where two electrons are 0.8 Å apart, and none where they meet or are far apart."], "structure": {"cell": {"a": 5.617, "b": 2.895, "c": 5.87, "beta": 103.99}, "sites": [["Cu", "2a", 0, 0, 0], ["Mn", "2d", 0, 0.5, 0.5], ["O", "4i", 0.0937, 0, 0.3197]], "relaxed_in": "r²SCAN+U (U = 1.7 eV on Mn)", "starting_structure": "a calculated one from the Materials Project"}, "values": {"band_gap_by_HISS_in_eV": 2.56, "excess_of_the_least_direct_gap_over_the_band_gap_by_HISS_in_eV": 0.44}, "notes_on_the_results": {"notes": ["Band gap (HISS): 2.56 eV, indirect. The least direct gap is 3.00 eV. That is in the zone of the magnetic cell, which is twice as large as the crystal's primitive cell and folds its bands. r²SCAN+U's own gap is 0.75 eV, and its least direct gap is 1.12 eV.", "Moments in HISS: Mn 3.38 (3.39 before) μB, with a net moment of 0.00 μB per formula unit."]}, "run_times": {"this_calculation": ["HISS single point with band energies (8 atoms, 72 k-points, bands at 8 k-points, spin-polarised): 1.7 min on 16 vCPUs (AMD EPYC)."]}}